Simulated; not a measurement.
{"formula": "SrS", "space_group": "Fm-3m", "property": "the electronic and static permittivities, Born charges and optical vibrations at Γ", "method": {"name": "the dielectric response, starting from the crystal as relaxed in PBE0", "program": "our DFT code", "run_in": "PBE0", "as_run": ["Our DFT code calculated the response to a field and the vibrations at Γ by perturbation theory in PBE0, for the relaxed crystal."], "by_quantity": ["birefringence: PBE0, of the electrons alone, at long wavelengths; in size", "refractive index: PBE0, of the electrons alone, at long wavelengths"], "in_general": "Perturbation theory gives the electronic permittivity and, except in most magnets, the Born charges. Where it can't take the ground state's functional, another stands in. Harmonic vibrations give the ions' part. Against measurements, r²SCAN's electronic permittivity was typically 5% off (HSE06's 2%), at worst 31% high or 66% low, and the top frequency 3%. Across 120 crystals, r²SCAN's static permittivity was typically 4% off below 20, and 21% above. Our DFT code gives the electrons' response and force constants. A repeat uses VASP. Our own scripts take slopes where runs give only forces or Berry phases, impose symmetry and sum rules, find the modes, and apply Gonze and Lee's formulas."}, "notes": ["Our DFT code calculated the response to a field and the vibrations at Γ by perturbation theory in PBE0, for the relaxed crystal."], "values": {"electronic_permittivity": 4.16, "static_permittivity": 10.6, "refractive_index": 2.041, "birefringence": 0, "lowest_optical_vibration_at_Γ_in_cm⁻¹": 181, "highest_vibration_at_Γ_without_the_longitudinal_shift_in_cm⁻¹": 181, "highest_vibration_at_Γ_with_the_longitudinal_shift_in_cm⁻¹": 289}, "structure": {"cell": {"a": 6.034}, "sites": [["Sr", "4a", 0, 0, 0], ["S", "4b", 0.5, 0.5, 0.5]], "relaxed_in": "PBE0", "starting_structure": "a measured one from the Crystallography Open Database"}, "notes_on_the_results": {"notes": ["Electronic permittivity ε∞, with the ions held: 4.16. Well below the gap and above the vibrations, the mean gives a refractive index of 2.041.", "Born charges in e, as means over directions: Sr +2.35, S −2.35.", "Static permittivity, with the ions free and the cell held: 10.6. The ions' part comes from the vibration at 181 cm⁻¹, whose kinetic energy is 73% S and 27% Sr.", "Optical vibrations at Γ, without the longitudinal shift, in cm⁻¹: 181* (×3). Those marked * are infrared-active. With the field that a long polar wave brings, the highest frequency in any direction is 289 cm⁻¹."]}, "run_times": {"this_calculation": ["Our DFT code, PBE0 DFPT Γ-point phonons with their ground state (2 atoms, 6×6×6 k-mesh): 14 s on 16 vCPUs (Intel Xeon).", "Our DFT code, PBE0 single point (2 atoms, 4×4×4 k-mesh): 2 s on 16 vCPUs (Intel Xeon).", "Our DFT code, PBE0 DFPT permittivity and Born charges with their ground state, 2 runs (2 atoms): 5 s (4×4×4 k-mesh) and 11 s (6×6×6 k-mesh) on 16 vCPUs (Intel Xeon).", "Together these used 8.5 vCPU-minutes."]}}